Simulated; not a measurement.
{"formula": "KNaHfF6", "space_group": "P-31c", "property": "spin–orbit splittings at the band edges", "method": {"name": "r²SCAN with spin–orbit coupling", "program": "dft", "known_error": "In our tests on 11 semiconductors with no atom heavier than tellurium, r²SCAN's split-off energies were typically 5% under the measured ones (in Carrier and Wei, arXiv:cond-mat/0403409), while its gaps are usually too narrow, and its spin splittings have had only one test against measurement (Sakano et al., arXiv:1205.3005)."}, "notes": ["The bands, and so the gap, were made self-consistent with spin–orbit coupling, with no atom moved.", "The crystal has an inversion, which with time reversal keeps every level twofold, so no band's spins are split.", "The remaining notes are on the crystal's structure and ground state.", "The gap of a halide in r²SCAN is typically 25 to 35% too narrow, by our tests."], "values": {"r²SCAN_gap_without_the_coupling_eV": 8.08, "r²SCAN_gap_with_the_coupling_eV": 8.07, "valence_top_at": "M", "conduction_bottom_at": "Γ", "valence_spin_splitting_meV": 0, "valence_spin_splitting_coefficient_α_eV_Å": 0, "conduction_spin_splitting_meV": 0, "conduction_spin_splitting_coefficient_α_eV_Å": 0}, "structure": {"cell": {"a": 5.802, "c": 10.767}, "sites": [["K", "2b", 0, 0, 0], ["Na", "2c", "1/3", "2/3", 0.25], ["Hf", "2d", "2/3", "1/3", 0.25], ["F", "12i", 0.0369, 0.3898, 0.6464]], "relaxed_in": "r²SCAN", "starting_structure": "a calculated one from the Alexandria database"}, "ground_state": {"method": "r²SCAN", "program": "dft", "energy_above_hull_meV_per_atom": 32, "magnetic_order": "none"}, "notes_on_the_results": {"notes": ["Without the coupling, neither edge is a threefold level that lies clear of the other bands, so no split-off energy is given."]}, "run_times": {"this_property": ["r²SCAN+SOC single point with band energies (18 atoms, 48 k-points, with a search for the band edges over many further k-points): 11 s on 16 vCPUs (AMD EPYC)."]}}